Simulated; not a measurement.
{"formula": "C13H14Cl2CoN2", "space_group": "P2_1/m", "property": "Bader charges", "method": {"name": "r²SCAN+rVV10, with Bader's analysis of the density", "program": "our DFT code", "known_error": "In our tests on over 100 crystals, our DFT code's and VASP's mean charges of an element differed by 0.01 e in the median, and by about 0.3 e at most, in perchlorates, where our DFT code's match a calculation with all the electrons."}, "notes": ["Sites are numbered by element in the order of the structure's list, and are given only where an element's atoms differ by 0.05 e or more.", "A Bader charge is not an oxidation state: in a salt it's usually smaller, and in an alloy it also counts how the atoms share the space.", "Our own script averages the atoms' charges, and gives any maximum of the density on a bond between two like atoms of a non-metal or metalloid to those atoms.", "The remaining notes are on the crystal's structure and ground state.", "Without a U, the gap in r²SCAN+rVV10 of a compound with moments on an open d shell can be several times too narrow.", "r²SCAN+rVV10 can choose the wrong magnetic order, or give one to a crystal that really has none."], "caution": "The crystal's structure or ground state is in some doubt; see the notes after the results.", "values": {"mean_charges_e": {"N": -1.35, "H": 0.06, "Co": 1.21, "C": 0.15, "Cl": -0.69}, "charges_of_unlike_sites_e": {"H1": 0.03, "H2": 0.02, "H3": 0.1, "H4": 0.09, "H5": 0.08, "H6": 0.02, "H7": 0.04, "H8": 0.08, "C1": 0.03, "C2": 0.52, "C3": -0.01, "C4": -0.02, "C5": -0.03, "C6": 0.02, "C7": 0.51}, "mean_basin_volumes_Å3": {"N": 13.2, "H": 6.6, "Co": 12.2, "C": 9.9, "Cl": 33.4}}, "structure": {"cell": {"a": 5.021, "b": 12.782, "c": 10.266, "beta": 92.75}, "sites": [["N", "4f", 0.2558, 0.1187, 0.239], ["H", "2e", 0.0253, 0.25, 0.8379], ["H", "2e", 0.888, 0.25, 0.6767], ["H", "4f", 0.0279, 0.1475, 0.0698], ["H", "4f", 0.1821, 0.5807, 0.4476], ["H", "4f", 0.2706, 0.0043, 0.9049], ["H", "4f", 0.2903, 0.155, 0.6038], ["H", "4f", 0.4168, 0.1487, 0.7678], ["H", "4f", 0.4607, 0.0778, 0.4095], ["Co", "2e", 0.4689, 0.25, 0.2192], ["C", "2e", 0.076, 0.25, 0.7354], ["C", "4f", 0.056, 0.0954, 0.1525], ["C", "4f", 0.0695, 0.0556, 0.7253], ["C", "4f", 0.1099, 0.5101, 0.8327], ["C", "4f", 0.1415, 0.5312, 0.3631], ["C", "4f", 0.2342, 0.1512, 0.7056], ["C", "4f", 0.2967, 0.0557, 0.3427], ["Cl", "2e", 0.5558, 0.25, 0.0077], ["Cl", "2e", 0.763, 0.25, 0.3909]], "relaxed_in": "r²SCAN+rVV10", "starting_structure": "a measured one from the Crystallography Open Database"}, "ground_state": {"method": "r²SCAN+rVV10", "program": "our DFT code", "energy_above_hull_meV_per_atom": 167, "magnetic_order": "antiferromagnetic", "kind_of_order_is_decided_in_this_method": false}, "notes_on_the_results": {"notes": ["The remaining notes are on the crystal's structure and ground state.", "Its volume ends 7% smaller than in the measured structure from which it began. The calculation leaves out thermal and zero-point expansion.", "The magnetic order is undecided, since the lowest states are too close to rank with confidence."]}, "run_times": {"this_property": ["Our DFT code, r²SCAN+rVV10 single point with Bader charges (64 atoms, 64 k-points, spin-polarised): 2.5 min on 16 vCPUs (AMD EPYC)."]}}